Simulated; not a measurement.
{"property": "capture of carriers at a defect's level", "host": "α-quartz SiO₂", "formula": "SiO2", "space_group": "P3_221", "defect": "an interstitial Li", "symbol": "Li_i", "level": "(0/-1)", "series": ["Capture at the levels of Li_i in α-quartz SiO₂", "Capture at the (0/-1) level of Li_i in α-quartz SiO₂, alone and with a neighbouring defect", "Capture at the (0/-1) level of interstitials in α-quartz SiO₂", "Capture at the (0/-1) level of interstitial Li, in several hosts"], "method": "Every value is calculated by DFT, and not measured, in our plane-wave PAW DFT code. Each is under its method's name: the screened hybrid HSE06; DD-r²SCAN, which is r²SCAN with a share of 1/ε∞ = 0.417 of unscreened exact exchange; the middle-range hybrid HISS; or plain r²SCAN, whose gap is too narrow. The cell has 144 sites, on r²SCAN's lattice, with one mean-value k-point and smooth cutoffs centred on 510 eV (HSE06 and HISS) and 540 eV (DD-r²SCAN and r²SCAN). Each charge's start came from a search of many sites, shapes and spins in r²SCAN and HSE06, on an earlier build. HSE06 relaxed those starts. To find two states that a downhill path joins, one charge's structure is then given the other charge and relaxed. Each method relaxed both states at those spins, and followed each along the line through the minima, with closed shells kept unpolarised. Lower electronic states were searched for at both minima's structures, and not at the other points. The points take a looser SCF tolerance than the default, which moved a test's energy by under 0.2 meV. Where the carrier leaves its orbital on the defect, the difference of the two curves is extended as a straight line. Levels have Kumagai and Oba's correction (Phys. Rev. B 89, 195205), and count from that method's own band edges. The ions beyond the cell are added, as a second vibration that a point charge displaces, to the relaxation energies, Huang–Rhys factors, light, barriers and cross-sections. Cross-sections follow Alkauskas, Yan and Van de Walle (Phys. Rev. B 90, 075202), on each method's anharmonic curves. All take HSE06's electron–phonon coupling with the bands within 26 meV of the edge, uncorrected for the cell's charge, and a point charge's Sommerfeld factor at HSE06's harmonic mean mass. That analysis is by our own code. There is no spin–orbit coupling, dispersion term, vibrational entropy or narrowing of the gap by vibrations.", "lab_check": {"result": "This kind missed most of the marks that were set before it was compared with measurements. Only its levels passed. The figures are HSE06's, mostly for Si, Ge and GaN, and no gate oxide or silicon nitride was checked.", "levels": "Passed in HSE06 and DD-r²SCAN, and missed in the other two. 55 of 57 were found, and missed by 0.13 eV on average (10% of the gap), and by up to 0.67. DD-r²SCAN's missed by 0.13, HISS's by 0.18 and r²SCAN's by 0.28. Differences within a host missed by 0.14 eV, which is 90% of their mean size, though those over 0.2 eV had the right sign in 93% of pairs. The only three in oxides (Ga₂O₃ and ZnO) were all about 0.4 eV too shallow (34 to 71% of their depth). HSE06's gaps of GaN and AlN are 8% too narrow, and the other hybrids' 5 to 16% too wide. Oxides' gaps may be further off.", "relaxation_energies": "Missed. 20 were too large by 0.17 eV on average (53% of the measured mean), as an offset and not a factor, and the other hybrids' were larger still. In GaN about 0.07 eV of that comes from how the measured ones are defined. Changes within a host were good to 28%, and those over 0.1 eV had the right sign in 96% of pairs. Ten phonon energies were 37% too low, largely as they leave out the ions beyond the cell.", "light": "Missed. All 16 energies were too low, by 0.45 eV on average (17%; DD-r²SCAN's missed by 12% and HISS's by 11%) and by up to 1.3 in ZnO, though changes over 0.2 eV within a host all had the right sign. Ten widths in GaN were within 11% on average, but their order was unreliable.", "cross_sections": "Missed badly. 30 of 44 got a value. The 16 that release under three times their relaxation energy were off by a median factor of 10, and by up to 10⁵. The other 14 were off by a median factor of about 6,000, and by up to 10¹⁰ or more, nearly all too low, as were all 7 at attractive centres.", "barriers": "Missed. The cross-sections' own had a value for only 11, which missed by 0.02 eV on average, or as much as their size. Of the 16 classical barriers on the curves, 8 were under 0.1 eV, and the rest were 0.12 to 2.3 eV. So a high barrier or a small cross-section here doesn't show that the real capture is slow."}, "known_error": "A random sample, of 69 levels of 25 defects, was repeated in HSE06 in a cell about twice as large, at one k-point. In gaps over 2 eV the levels moved by 0.3% of the gap on average, the relaxation energies by 1.5% of their mean and the barriers by 5% of theirs. In narrower gaps those were 1.3%, 7% and 27%, the last mostly in a few cases. Cross-sections typically moved under twofold, but at worst by over 10⁵ (in Ge). By the later, fuller set of those repeats, about one in nine distances between the minima, and one in seven Huang–Rhys factors, moved by 10% or more. Searching 26 crossings in all coordinates changed their barriers by about 20% of their mean, and lowered 5 by over 0.1 eV. In a small cell, VASP's HSE06 repeated 172 sums of the two relaxation energies to 0.3% of their mean in the wider gaps, and to 0.5% in the narrower. In one more it ended in another electronic state, and was 55% higher. A barrier that rests on an extended curve is rough. Searching 61 defects again, with three times the random moves, found a lower state at 7 of their 183 stable charges (4%).", "definitions": "Q is the mass-weighted distance along the straight line from the higher charge's minimum (x = 0) to the lower's (x = 1). A charge's relaxation energy is its energy at the other's structure above its own minimum. Its phonon energy is from the cell's curvature along Q about that minimum, and its Huang–Rhys factor counts the phonons in its relaxation. A barrier on the curves is the least classical energy at which the two states meet, with the carrier at its band's edge. Tunnelling or a crossing off the line can make a real activation energy far lower, and a repulsive centre's field adds to it. Marcus's is (released − λ)²/4λ, for the mean relaxation energy λ, where the two are within twofold. A capture is inverted if it releases more than the final charge's relaxation energy. Light's energies are vertical ones, between the level and that band's edge. They're given where they lie in the gap and both charges keep the carrier on the defect, and don't show that it glows. A width is at half height, for a Gaussian. It takes one vibration along the line for all those in the cell, and so is narrower than they would give wherever soft and stiff ones both take part. A cross-section is for direct capture by many phonons alone, into one final structure, and is the coefficient over √(3kT/m), with the density-of-states mass. It leaves out capture through excited or hydrogen-like states, other vibrations, Auger capture and light, so a real one can be far larger. The carrier is taken to be in its band, though many oxides trap holes by themselves. A host's atom between the sites, with an empty site beside it, has sometimes just swung aside by about 1 Å, with its bonds whole. A small v is a vacancy.", "notes_with_values_in_HSE06_unless_they_name_another_method": ["Some of these results are doubtful; see the notes after them."], "band_gap_eV": {"HSE06": 7.82, "DD-r²SCAN": 10.58, "HISS": 8.97, "r²SCAN": 6.61}, "level_above_valence_band_eV": {"HSE06": 6.07, "DD-r²SCAN": 8.0, "HISS": 6.92, "r²SCAN": 5.26}, "distance_between_the_minima_u½Å": {"HSE06": 11.49, "DD-r²SCAN": 11.65, "HISS": 11.66, "r²SCAN": 11.45}, "longest_move_of_an_atom_Å": {"HSE06": 1.48, "DD-r²SCAN": 1.47, "HISS": 1.47, "r²SCAN": 1.47}, "part_of_each_relaxation_energy_from_ions_beyond_the_cell_eV": 0.33, "states": [{"charge": 0, "net_spin_μB": 1, "structure_in_HSE06": "One Li lies between the sites, with 4 O at 1.81 to 2.02 Å and 2 Si at 2.59 to 2.60 Å.", "relaxation_energy_eV": {"HSE06": 2.25, "DD-r²SCAN": 2.31, "HISS": 2.31, "r²SCAN": 2.13}, "phonon_energy_meV": {"HSE06": 60, "DD-r²SCAN": 60, "HISS": 60, "r²SCAN": 59}, "Huang_Rhys_factor": {"HSE06": 34.0, "DD-r²SCAN": 35.0, "HISS": 35.0, "r²SCAN": 33.0}}, {"charge": -1, "net_spin_μB": 0, "structure_in_HSE06": "One Si lies between the sites, with 3 O at 1.71 to 1.76 Å. One Li lies between the sites, with 4 O at 1.71 to 2.17 Å. A 4-fold site of Si is empty, 1.53 Å from the Si and 1.56 Å from the Li. Those two atoms are 2.67 Å apart.", "relaxation_is_a_rough_one_from_an_extended_curve_in": "r²SCAN", "relaxation_energy_eV": {"HSE06": 2.48, "DD-r²SCAN": 2.84, "HISS": 2.79, "r²SCAN": 2.26}, "phonon_energy_meV": {"HSE06": 39, "DD-r²SCAN": 39, "HISS": 39, "r²SCAN": 39}, "Huang_Rhys_factor": {"HSE06": 57.0, "DD-r²SCAN": 67.0, "HISS": 66.0, "r²SCAN": 52.0}}], "electron_capture": {"reaction": "Li_i(0) + e⁻ → Li_i(-1)", "centre": "neutral", "energy_released_eV": {"HSE06": 1.75, "DD-r²SCAN": 2.58, "HISS": 2.05, "r²SCAN": 1.35}, "barrier_rests_on_an_extended_curve_in": "r²SCAN", "barrier_on_the_curves_eV": {"DD-r²SCAN": 0.05}, "Marcus's_barrier_eV": {"HSE06": 0.04, "DD-r²SCAN": 0.0, "HISS": 0.02, "r²SCAN": 0.08}, "absorbed_light_that_frees_the_carrier_eV": {"HSE06": 4.0, "DD-r²SCAN": 4.89, "HISS": 4.37, "r²SCAN": 3.48}, "direct_multiphonon_cross_section_at_300_K_cm²": {"HSE06": 3.2e-19, "DD-r²SCAN": 3.1e-14, "HISS": 1e-19, "r²SCAN": 2.7e-24}, "its_range_among_the_hybrids_in_decades": 5.5, "in_HSE06": {"coupling_eV_per_u½Å": 0.058, "coupling_taken_at": "Li_i(-1)", "Sommerfeld_factor_at_300_K": 1.0, "coefficient_at_300_K_cm³_per_s": 5.4e-12, "cross_section_cm²": {"150 K": "under 1e-24", "450 K": 3e-17}, "its_activation_energy_near_300_K_eV": 0.36}}, "hole_capture": {"reaction": "Li_i(-1) + h⁺ → Li_i(0)", "centre": "attractive", "energy_released_eV": {"HSE06": 6.07, "DD-r²SCAN": 8.0, "HISS": 6.92, "r²SCAN": 5.26}, "barrier_on_the_curves_eV": {"HSE06": "not found, as too few points count", "DD-r²SCAN": "over 2.5", "HISS": "over 2.5", "r²SCAN": "not found, as too few points count"}, "Marcus's_barrier_eV": {"HSE06": 1.46, "DD-r²SCAN": "over 2.5", "HISS": 1.87, "r²SCAN": 1.07}, "emitted_light_eV": {"HSE06": 3.82, "DD-r²SCAN": 5.69, "HISS": 4.61, "r²SCAN": 3.13}, "its_width_at_0_K_eV": {"HSE06": 0.58, "DD-r²SCAN": 0.59, "HISS": 0.59, "r²SCAN": 0.57}, "doubts_on_the_cross_section": "An attractive centre often captures much faster through its hydrogen-like states.", "direct_multiphonon_cross_section_at_300_K_cm²": {"DD-r²SCAN": "under 1e-24", "HISS": "under 1e-24"}, "in_HSE06": {"coupling_eV_per_u½Å": 0.012, "coupling_taken_at": "Li_i(0)", "Sommerfeld_factor_at_300_K": 63.0}}, "agreement_between_methods": {"the_level_lies": {"in the gap's upper half": "HSE06, DD-r²SCAN, HISS and r²SCAN"}, "the_lower_barrier_on_the_curves_is": {"the electron's": "DD-r²SCAN and HISS"}, "the_electron's_capture_is": {"not inverted": "HSE06, DD-r²SCAN, HISS and r²SCAN"}, "the_hole's_capture_is": {"inverted": "HSE06, DD-r²SCAN, HISS and r²SCAN"}, "range_of_λ_among_the_hybrids_as_percent_of_its_mean": 8}, "atoms_in_HSE06": {"orbital_that_takes_the_carrier": "By Löwdin's projections at x = 0.5 and one k-point, which can make like atoms differ, it has 56% on Si1 (mostly p), 7% on Li1 (mostly s), 7% on O7 (mostly p) and 6% on O1 (mostly p), and 3% on the half of the atoms that is furthest from the defect.", "bonds_and_near_distances_that_change_most_Å_from_0_to_-1": ["O2–Si1 1.718 → 3.629", "O6–Li1 3.574 → 1.979", "O4–Li1 2.016 → 3.578", "Si2–Li1 2.596 → 3.828", "O3–Li1 1.967 → 2.835", "O5–Li1 2.956 → 2.170"], "columns": "atom | place at x = 0, in Å from the defect's middle | move to x = 1, in Å | moments at x = 0 and 1, in μB | Bader charges likewise", "nearest_atoms": ["Li1 | 0.00 0.00 0.00 | -0.22 1.25 0.76 | 0.01 0.00 | 0.90 0.90", "O1 | -1.45 0.59 0.90 | -0.65 0.32 -0.11 | 0.13 0.00 | -1.70 -1.70", "O2 | -0.04 1.70 -0.78 | 0.66 -0.38 0.05 | 0.01 0.00 | -1.69 -1.64", "O3 | 1.32 -1.06 1.00 | 0.04 -0.02 0.07 | 0.00 0.00 | -1.69 -1.68", "O4 | 0.13 -1.67 -1.12 | 0.05 -0.03 -0.09 | 0.00 0.00 | -1.69 -1.68", "Si1 | -1.60 2.04 -0.14 | -0.91 0.57 0.71 | 0.44 0.00 | 2.66 1.83", "Si2 | 1.22 -2.29 -0.07 | 0.00 0.10 -0.02 | 0.00 0.00 | 3.34 3.35", "O5 | 1.33 1.14 2.38 | -0.03 0.04 -0.07 | 0.00 0.00 | -1.68 -1.69", "O6 | -1.29 3.17 1.01 | 0.37 -0.08 -0.03 | 0.02 0.00 | -1.68 -1.70", "O7 | -2.24 2.96 -1.42 | -0.18 -0.34 0.29 | 0.15 0.00 | -1.70 -1.68"]}, "curves_in_HSE06": {"columns": "x | Q in u½Å | the cell's energy in eV above its own minimum, of Li_i(0) | of Li_i(-1). Brackets mark a point that the curve leaves out, as one charge's electrons are changing their state there or before it, and a dash one that wasn't obtained.", "points": ["-0.18 | -2.12 | 2.661 | 4.809", "-0.15 | -1.67 | 1.449 | 3.606", "-0.10 | -1.18 | 0.627 | 2.788", "-0.07 | -0.83 | 0.276 | 2.435", "0.00 | 0.00 | 0.000 | 2.143", "0.10 | 1.15 | 0.317 | 2.409", "0.20 | 2.30 | 0.941 | 2.950", "0.30 | 3.45 | 1.538 | 3.422", "0.40 | 4.60 | 1.914 | 3.592", "0.50 | 5.74 | 2.002 | 3.335", "0.60 | 6.89 | 1.842 | 2.676", "0.70 | 8.04 | 1.568 | 1.780", "0.80 | 9.19 | 1.376 | 0.890", "0.90 | 10.34 | 1.451 | 0.241", "1.00 | 11.49 | 1.920 | 0.000", "1.08 | 12.38 | 2.592 | 0.156", "1.15 | 13.23 | 3.492 | 0.609", "1.23 | 14.10 | 4.690 | 1.413", "1.31 | 14.99 | (6.195) | 2.625"]}, "host_crystal": {"primitive_cell_Å": ["4.9192 0.0000 0.0000", "-2.4596 4.2602 0.0000", "0.0000 0.0000 5.4160"], "supercell_matrix": [[-2, 1, 0], [-2, -3, 0], [2, 1, 2]], "nearest_image_Å": 13, "means_over_directions_in_r²SCAN": {"optical_permittivity": 2.4, "static_permittivity": 4.5, "mean_longitudinal_optical_phonon_meV": 124}, "masses_of_one_band_and_valley_in_HSE06": {"electron": {"density_of_states": 0.49, "harmonic_mean": 0.49}, "hole": {"density_of_states": 4.2, "harmonic_mean": 3.0}}}, "notes_on_the_results": {"notes_with_values_in_HSE06_unless_they_name_another_method": ["Li_i(0) is never the lowest charge (a negative U), by at least 0.68 eV: +1 and -1 are equal at 6.77 eV from the valence band's edge.", "In HSE06, DD-r²SCAN, HISS and r²SCAN a curve has a hump between the minima, so the straight line is a poor path, and its barriers, phonon energies and cross-sections may be far off.", "A level that involves a strongly relaxed state can depend on the cell. "]}, "run_times": ["HSE06 relaxation and search for lower electronic states in our DFT code, 3 runs (145 atoms): 23 to 39 s each on one H200.", "HSE06 in our DFT code: both charges' relaxations, the points of both curves, and the searches for lower electronic states (145 atoms): 190 s on one H200.", "HSE06 relaxation of the perfect supercell, and band edges in the primitive cell, in our DFT code (144 atoms): 15 s on one H200.", "HSE06 electron–phonon couplings with the band edges in our DFT code (145 atoms): 105 s on one H200.", "DD-r²SCAN in our DFT code: both charges' relaxations, the points of both curves, and the searches for lower electronic states (145 atoms): 296 s on one H200.", "DD-r²SCAN relaxation of the perfect supercell, and band edges in the primitive cell, in our DFT code (144 atoms): 14 s on one H200.", "HISS in our DFT code: both charges' relaxations, the points of both curves, and the searches for lower electronic states (145 atoms): 263 s on one H200.", "HISS relaxation of the perfect supercell, and band edges in the primitive cell, in our DFT code (144 atoms): 24 s on one H200.", "r²SCAN in our DFT code: both charges' relaxations, the points of both curves, and the searches for lower electronic states (145 atoms): 397 s on 32 vCPUs (AMD EPYC).", "r²SCAN relaxation of the perfect supercell, and band edges in the primitive cell, in our DFT code (144 atoms): 10 s on 32 vCPUs (AMD EPYC)."]}